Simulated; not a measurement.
{"material": "amorphous Si₇₁Al₂₄Mg₅ oxide", "family": "silicate glasses and oxynitrides", "design": {"base": "Si", "second": "Al", "second_percent": 24, "third": "Mg", "third_percent": 5, "fourth": null, "fourth_percent": 0, "nitrogen": 0}, "nominal_atomic_percent": {"Al": 8.48, "Mg": 1.77, "O": 64.66, "Si": 25.09}, "method": "One cell of this glass, which learned potentials quenched from the melt and DFT then relaxed. One cell's values scatter about the glass's. Springs kept the hot anions from pairing. So fast a quench leaves more disorder than a real glass has, and the composition may really crystallise or unmix. VASP then calculated the cells in r²SCAN+rVV10 at one k-point, without spin. A cell counts as relaxed if no force is over 0.15 eV/Å. A learned potential proposes how the ions follow a strain or a field, and directions in which it slides are pinned. That can leave one cell's modulus a fifth too high. The moduli are Voigt's averages, an upper bound. Neighbours are counted within 1.32 times the cation's usual distance to its three nearest anions, and their means are over the cations. The mean bond length averages each kind of bond's median. The formation energy is from the elements' crystals and molecules, whose runs had their own cutoff and k-meshes, with no correction. The electrons' responses are plain r²SCAN's. The spectrum is of independent electrons on a finer mesh, with the empty bands raised by HSE06's shift. Tauc's line is fitted where α is 30,000 to 200,000 per cm, and no gap is given where it ends well below the cells' lowest transitions. The index is at 633 nm, from ε∞ in a finite field, with that spectrum's dispersion.", "check_against_measurements": {"summary": "Against measurements on dense films and bulk glasses of oxides and oxynitrides, this method's mean error, and its root-mean-square error in a change, were: density 1% low and 5% (45 cases); Young's modulus 18% low and 21% (29 cases); index 1% high and 3% (34 cases); dielectric constant κ 3% low and 37% (76 cases); Tauc gap 13% low and 23% (31 cases, and 1 with no value). Over amorphous materials of all sorts, they were 1% high and 2% for 50 bond lengths, and 1% high and 13% for 53 coordination numbers. No formation energy or thermal conductivity was compared.", "properties": {"density": {"bar": "met", "least_change_taken_as_resolved": "12%"}, "Young's modulus": {"bar": "missed, with an error in a change of 21% (23% among films), against a bar of 11% and 64% for predicting no change", "least_change_taken_as_resolved": "26%"}, "refractive index": {"bar": "missed, with an error in a change of 4.1% among films, against a bar of 3.5% and 19% for predicting no change", "least_change_taken_as_resolved": "7%"}, "dielectric constant κ": {"bar": "missed, with an error in a change of 37% (45% among films), against a bar of 15% and 90% for predicting no change", "least_change_taken_as_resolved": "57%"}, "Tauc gap": {"bar": "missed, with an error in a change of 23%, against a bar of 9% and 39% for predicting no change", "least_change_taken_as_resolved": "26%"}, "mean bond length": {"bar": "missed, with an error in a change of 2.7% among films, against a bar of 2% and 22% for predicting no change", "least_change_taken_as_resolved": "4%"}, "mean coordination number": {"bar": "missed, with an error in a change of 13% (15% among films), against a bar of 10% and 69% for predicting no change", "least_change_taken_as_resolved": "17%"}}}, "atoms_in_the_cell": {"Al": 8, "Mg": 2, "O": 64, "Si": 25}, "density_g_per_cm3": 2.503, "youngs_modulus_gpa": 81.455, "mean_coordination": 4.0, "mean_bond_length_angstrom": 1.676, "formation_energy_ev_per_atom": -2.997, "static_dielectric_constant": 5.049, "refractive_index": 1.532, "tauc_gap_ev": 6.397, "bulk_modulus_gpa": 46.584, "shear_modulus_gpa": 33.699, "electronic_dielectric_constant": 2.318, "hse06_gap_between_levels_at_gamma_ev": 5.45, "failures": [], "structure_from_the_learned_potential": {"cubic_cell_side_angstrom": 11.013, "positions_angstrom": {"Al": [[5.508, 7.661, 8.89], [9.007, 6.899, 1.701], [5.877, 1.553, 9.181], [8.256, 3.164, 9.489], [3.802, 10.488, 4.534], [8.644, 1.321, 0.993], [8.945, 7.644, 4.71], [5.978, 2.92, 0.687]], "Mg": [[8.476, 5.082, 7.004], [5.598, 6.188, 5.611]], "O": [[7.265, 0.51, 9.303], [7.268, 9.119, 10.573], [7.484, 6.636, 4.633], [3.552, 8.035, 1.933], [0.952, 2.047, 9.932], [1.78, 4.038, 8.327], [4.582, 10.434, 1.393], [3.059, 2.671, 6.544], [1.363, 6.006, 4.307], [7.597, 10.995, 1.442], [4.756, 9.285, 3.812], [6.213, 9.353, 8.231], [2.572, 2.382, 3.916], [4.605, 3.596, 4.697], [4.254, 9.808, 6.35], [8.691, 9.374, 4.73], [0.117, 4.479, 2.508], [5.013, 1.543, 10.791], [1.178, 6.843, 1.84], [4.331, 4.304, 8.256], [5.658, 5.438, 3.607], [5.75, 2.975, 2.39], [7.814, 3.969, 4.206], [6.538, 3.242, 8.839], [10.025, 6.829, 3.335], [8.837, 9.485, 8.53], [5.066, 0.772, 7.874], [0.009, 11.002, 8.715], [4.456, 8.384, 10.025], [0.13, 4.607, 10.162], [7.842, 5.703, 2.137], [8.769, 8.587, 1.714], [0.863, 6.412, 6.879], [8.272, 1.251, 4.678], [9.503, 0.021, 6.545], [2.678, 8.904, 8.25], [6.503, 5.12, 6.92], [6.248, 8.579, 1.829], [2.901, 1.331, 1.423], [3.598, 4.512, 2.232], [10.924, 8.864, 7.166], [9.406, 6.874, 6.303], [2.684, 7.842, 5.707], [1.97, 8.436, 10.841], [8.695, 3.27, 6.531], [6.852, 10.63, 6.097], [9.628, 6.339, 0.237], [3.06, 5.292, 6.236], [3.174, 10.721, 10.217], [10.246, 2.987, 4.429], [9.557, 2.206, 9.007], [2.372, 10.849, 3.59], [6.114, 6.089, 9.234], [0.606, 1.746, 2.498], [7.585, 2.554, 0.05], [8.734, 4.834, 9.113], [9.254, 2.556, 2.041], [3.155, 6.15, 0.202], [9.923, 0.635, 0.036], [10.286, 6.83, 8.812], [5.102, 4.286, 0.087], [2.542, 3.715, 10.888], [4.739, 7.413, 7.243], [4.471, 0.962, 5.072]], "Si": [[10.099, 10.146, 7.739], [3.516, 8.445, 6.953], [7.483, 9.956, 9.236], [7.508, 9.41, 1.192], [10.611, 7.295, 7.329], [2.445, 7.369, 0.973], [0.431, 5.985, 2.99], [10.587, 1.214, 9.719], [1.959, 6.367, 5.729], [4.853, 4.054, 3.163], [3.869, 0.497, 0.45], [5.88, 4.745, 8.364], [1.335, 3.598, 9.834], [3.033, 4.06, 7.348], [8.347, 10.814, 5.42], [3.627, 4.662, 0.586], [3.676, 2.338, 5.089], [9.947, 5.654, 9.88], [8.729, 2.822, 5.02], [7.321, 5.365, 3.579], [5.611, 10.529, 7.074], [2.089, 1.255, 2.85], [3.052, 9.134, 9.847], [4.774, 9.052, 2.228], [10.566, 2.942, 2.841]]}}, "structure_relaxed_by_dft": {"cubic_cell_side_angstrom": 10.972, "positions_angstrom": {"Al": [[5.49, 7.647, 8.88], [8.967, 6.879, 1.696], [5.844, 1.554, 9.142], [8.235, 3.137, 9.421], [3.807, 10.43, 4.524], [8.603, 1.312, 0.983], [8.911, 7.618, 4.69], [5.967, 2.912, 0.686]], "Mg": [[8.432, 5.077, 6.962], [5.568, 6.188, 5.596]], "O": [[7.236, 0.514, 9.258], [7.277, 9.081, 10.526], [7.446, 6.627, 4.619], [3.532, 7.997, 1.93], [0.953, 2.022, 9.932], [1.749, 4.017, 8.297], [4.575, 10.385, 1.371], [3.072, 2.64, 6.552], [1.378, 5.964, 4.272], [7.55, 10.959, 1.445], [4.771, 9.238, 3.797], [6.193, 9.313, 8.197], [2.553, 2.368, 3.933], [4.599, 3.58, 4.693], [4.242, 9.76, 6.32], [8.658, 9.341, 4.699], [0.126, 4.445, 2.481], [5.003, 1.549, 10.758], [1.154, 6.822, 1.817], [4.304, 4.306, 8.264], [5.616, 5.434, 3.598], [5.721, 2.96, 2.385], [7.775, 3.967, 4.194], [6.512, 3.234, 8.803], [9.98, 6.782, 3.333], [8.81, 9.448, 8.456], [5.028, 0.768, 7.849], [0.038, 10.938, 8.678], [4.429, 8.393, 9.992], [0.127, 4.581, 10.159], [7.789, 5.692, 2.114], [8.757, 8.571, 1.731], [0.858, 6.371, 6.84], [8.225, 1.255, 4.637], [9.486, 0.045, 6.498], [2.636, 8.886, 8.214], [6.469, 5.123, 6.907], [6.232, 8.516, 1.796], [2.909, 1.339, 1.448], [3.57, 4.503, 2.226], [10.901, 8.83, 7.098], [9.358, 6.848, 6.282], [2.673, 7.807, 5.678], [1.938, 8.431, 10.803], [8.636, 3.252, 6.524], [6.833, 10.594, 6.076], [9.581, 6.331, 0.232], [3.058, 5.256, 6.214], [3.139, 10.719, 10.174], [10.202, 2.985, 4.421], [9.537, 2.175, 8.952], [2.366, 10.787, 3.6], [6.107, 6.082, 9.237], [0.593, 1.712, 2.507], [7.567, 2.547, 0.036], [8.711, 4.81, 9.065], [9.214, 2.546, 2.026], [3.131, 6.135, 0.176], [9.868, 0.602, 0.029], [10.273, 6.813, 8.786], [5.105, 4.288, 0.095], [2.555, 3.687, 10.839], [4.709, 7.379, 7.244], [4.483, 0.947, 5.05]], "Si": [[10.082, 10.111, 7.679], [3.491, 8.411, 6.934], [7.469, 9.92, 9.185], [7.489, 9.373, 1.187], [10.578, 7.265, 7.294], [2.422, 7.352, 0.958], [0.43, 5.95, 2.968], [10.559, 1.183, 9.682], [1.96, 6.327, 5.698], [4.824, 4.042, 3.157], [3.856, 0.508, 0.454], [5.855, 4.744, 8.358], [1.329, 3.574, 9.809], [3.022, 4.039, 7.34], [8.318, 10.781, 5.384], [3.62, 4.655, 0.578], [3.677, 2.319, 5.091], [9.914, 5.633, 9.845], [8.681, 2.815, 5.006], [7.277, 5.36, 3.563], [5.588, 10.491, 7.045], [2.081, 1.236, 2.863], [3.019, 9.131, 9.808], [4.764, 9.004, 2.211], [10.527, 2.923, 2.832]]}}, "run_times": ["melt and quench on the learned potential PET-MAD-S 1.6 (with VASP's single points, to correct its pressure), 6 runs (99 to 102 atoms): 3,225 to 3,565 s each on 4 vCPUs (Intel Xeon).", "r²SCAN+rVV10 relaxation in VASP, 6 runs (99 to 102 atoms): 324 to 429 s each on 16 vCPUs (AMD EPYC).", "r²SCAN response to a field in VASP, 4 runs (99 to 102 atoms): 1,233 to 1,913 s each on 16 vCPUs (AMD EPYC).", "r²SCAN response to a field in VASP (again, by damped steps, as the Born charges had missed their sum rule), 3 runs (99 to 102 atoms): 1,184 to 1,600 s each on 16 vCPUs (AMD EPYC, Intel Xeon).", "r²SCAN+rVV10 force constants in VASP, 4 runs (99 to 102 atoms): 482 to 623 s each on 16 vCPUs (AMD EPYC).", "r²SCAN+rVV10 elastic constants in VASP, 6 runs (99 to 102 atoms): 667 to 1,170 s each on 16 vCPUs (AMD EPYC).", "HSE06 levels in VASP, 4 runs (99 to 102 atoms): 137 to 887 s each on 16 vCPUs (AMD EPYC).", "r²SCAN optical spectrum in VASP, 4 runs (99 to 102 atoms): 535 to 1,360 s each on 16 vCPUs (AMD EPYC)."]}